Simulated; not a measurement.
{"conductor": "NiAl (CsCl type)", "grain_boundary": "asymmetric 52.2° boundary (3 -4 0)/(2 -11 10) (Σ75)", "guest": "S", "series": ["3.25 guests per nm² at the asymmetric 52.2° boundary (3 -4 0)/(2 -11 10) (Σ75) of NiAl (CsCl type)"], "method_of_the_energies": "Plane-wave PAW DFT in our DFT code, at 0 K, without vibrations or spin–orbit coupling. The periodic cell has 322 atoms, and two boundaries about 16 Å apart, which an inversion makes alike. r²SCAN relaxed its atoms (to 0.015 eV/Å, on a coarser mesh, and without the program's test for saddles) and its third vector. The energies are single points on a mesh of 18 k-points in the whole zone, in a single layer along the normal, with a Gaussian smearing of 0.15 eV extrapolated to none, and with the search for lower electronic states on. Those in PBEsol and RPBE are on r²SCAN's structures, scaled evenly to each method's own bulk volume. The plane waves fade out smoothly around 540 eV in r²SCAN, 510 eV in PBEsol and 510 eV in RPBE. The segregation energy is the mean cost of moving a guest to the boundary from the perfect crystal, so a negative one favours the boundary. In the perfect crystal the guest is taken as an added atom, and has the lowest of 1 form that r²SCAN relaxed, in holes that a learned potential proposed. That cell is fixed, and has 144 sites and 84 k-points. Any of the host's formula units that are gained or lost count at the bulk's energy. The clean boundary has the same cutoffs and k-points.", "method_of_the_resistance": "Landauer transmission at zero bias between two semi-infinite perfect crystals, from plane-wave PAW DFT in our DFT code, in r²SCAN, PBEsol and LAK (the meta-GGA of Lebeda, Aschebrock and Kümmel), all on one structure. The junction's potential comes from a slab of 476 atoms, with about 15 Å or more of each crystal, k-points that span 38 Å or more, a Gaussian smearing of 0.1 eV and no search for lower electronic states. Each crystal's potential comes from a bulk run of its own. The plane waves fade out smoothly around 540 eV in r²SCAN, 510 eV in PBEsol and 570 eV in LAK. The conductance per area, G, is averaged over the electrons' energies at 300 K, with the atoms at rest, and is summed over 50 inequivalent k-points in r²SCAN, on a fixed mesh of 12×8. With G₁ and G₂ the perfect crystals' ballistic conductances, the specific resistance is 1/G − (1/G₁ + 1/G₂)/2, a formula that takes the arriving electrons' directions to be randomised. 1 fΩ m² is 10⁻¹⁵ Ω m². The junction is one boundary of the periodic cell, cut midway to the next on each side, and not relaxed again. The program's second, refined self-consistent run was left out.", "structure_found_by": "The clean boundary is the lowest that r²SCAN relaxed after a search on learned potentials. Each of its repeats was given 4 guests. 4 independent searches, and one more from their best, made 7,437 trials on the learned NEP89 and PET-MAD-XS, many with annealing, that varied the guests' places and the host's atoms. The learned PET-MAD ranked the best, and another learned potential annealed the lowest again. r²SCAN relaxed 30 candidates, and this is the lowest that ended soundly, as the relaxation's mesh ranked them. No larger repeat was tried, and the search kept the boundary to a layer about 10 Å thick. The host could rebuild, so the added resistance includes any change of the host's own form, and the segregation energy any gain that the clean boundary's search had missed.", "tests": "For three lone O and C atoms at such boundaries in Ru and Cu, finer meshes at the boundary changed the segregation energy by at most 0.025 eV (2.5%). A finer sum over k-points, with 15 Å of each crystal in place of 11, changed the added resistance by at most 3% of itself. Thicker grains weren't tested with a guest. Without one, grains about 1.7 times as thick changed the resistance by 7% in MoSi2, by 4% in Cu and by under 2% in seven other conductors. On 15 ordered grain boundaries in 11 conductors, 25 Å of each crystal in the slab changed the resistance by at most 0.5%. As a second code, SIESTA with TBtrans repeated 21 of our smaller general boundaries and faults in PBEsol, on the same structures and by the same formula. Of those, 9 had guests, and all were drawn at random. Our DFT code's whole resistance differed from SIESTA's by a median 0.9%, and by at most 19%.", "lab_check": "We found no usable measurement of what a known amount of an impurity adds to a boundary's resistance. On elemental metals' clean boundaries this method missed its lab check, as in earlier studies, since real polycrystals resisted up to several times as much. These energies haven't been compared with measurements.", "geometry": {"chosen": "At random, from the boundaries with unlike planes on the two sides that fit a small periodic cell, are turned by over 15° and lie over 10° from a symmetric one, leaving out those near Σ3 to Σ11. It stands for a general boundary, but isn't a draw from a real film's.", "lower grain": {"plane": "(3 -4 0)", "along_x": "[0 0 -1]"}, "upper grain": {"plane": "(2 -11 10)", "along_x": "[-1 -2 -2]"}, "disorientation_deg": 52.2, "that_smallest_equivalent_rotation's_axis_from_the_boundary's_normal_deg": 90, "sigma": 75, "largest_strain_of_either_grain_in_the_plane_percent": 0.0, "r²SCAN_lattice_constants_A": [2.864, 2.864, 2.864]}, "doubts": ["Some of these results are doubtful; see the notes after them."], "guests_per_nm2": 3.25, "resistance": {"r²SCAN": {"specific_resistance_fOhm_m2": 0.986, "conductance_per_fOhm_m2": 0.5112, "perfect_crystal's_ballistic_conductance_per_fOhm_m2": {"lower grain": 1.03, "upper grain": 1.04}, "percent_of_channels_reflected": {"lower grain": 50.2, "upper grain": 50.6}, "percent_that_must_reflect_for_want_of_a_channel_at_the_same_wavevector_of_this_cell": {"lower grain": 4.0, "upper grain": 4.0}, "change_in_the_resistance_on_every_other_k_point_percent": 1.2}, "PBEsol": {"specific_resistance_fOhm_m2": 0.935, "conductance_per_fOhm_m2": 0.5256, "perfect_crystal's_ballistic_conductance_per_fOhm_m2": {"lower grain": 1.03, "upper grain": 1.04}, "percent_of_channels_reflected": {"lower grain": 49.0, "upper grain": 49.4}, "percent_that_must_reflect_for_want_of_a_channel_at_the_same_wavevector_of_this_cell": {"lower grain": 3.0, "upper grain": 4.0}, "change_in_the_resistance_on_every_other_k_point_percent": 1.3}, "LAK": {"specific_resistance_fOhm_m2": 1.04, "conductance_per_fOhm_m2": 0.4964, "perfect_crystal's_ballistic_conductance_per_fOhm_m2": {"lower grain": 1.02, "upper grain": 1.04}, "percent_of_channels_reflected": {"lower grain": 51.5, "upper grain": 52.1}, "percent_that_must_reflect_for_want_of_a_channel_at_the_same_wavevector_of_this_cell": {"lower grain": 4.0, "upper grain": 5.0}, "change_in_the_resistance_on_every_other_k_point_percent": 1.3}}, "its_range_across_methods_as_percent_of_their_mean": 10.9, "resistivity_that_one_such_boundary_across_a_line_every_10_nm_would_add_uOhm_cm": {"r²SCAN": 9.86, "PBEsol": 9.35, "LAK": 10.4}, "the_clean_boundary": {"r²SCAN_energy_J_m2": 1.31, "specific_resistance_fOhm_m2": {"r²SCAN": 0.723, "PBEsol": 0.689, "LAK": 0.778}}, "added_resistance": {"fOhm_m2": {"r²SCAN": 0.263, "PBEsol": 0.247, "LAK": 0.266}, "as_percent_of_the_clean": {"r²SCAN": 36.4, "PBEsol": 35.8, "LAK": 34.1}, "agreement": "Every method has the resistance rise.", "fOhm_m2_on_every_other_k_point": {"r²SCAN": 0.272, "PBEsol": 0.256, "LAK": 0.273}}, "the_boundary": {"about": "In r²SCAN, against the perfect crystal with as many atoms. An atom is disturbed if its dozen or so nearest neighbours lie, as a root mean square, over 0.25 Å from their places on either side, where one of the wrong element counts as missing. Those counts, the distances and the holes are of the host's atoms alone. A guest's neighbours reach to 1.25 times its shortest bond to another element, allowing for the atoms' sizes.", "guests": [{"height_over_the_boundary's_plane_A": -0.6, "neighbours_A": [["Ni", 2.21], ["Ni", 2.24], ["Al", 2.37], ["Al", 2.46], ["Al", 2.49], ["Al", 2.64]], "Voronoi_volume_A3": 14.9}, {"height_over_the_boundary's_plane_A": 0.0, "neighbours_A": [["Ni", 2.23], ["Ni", 2.26], ["Al", 2.3], ["Ni", 2.34], ["Al", 2.39]], "Voronoi_volume_A3": 13.9}, {"height_over_the_boundary's_plane_A": 1.0, "neighbours_A": [["Ni", 2.18], ["Ni", 2.19], ["Ni", 2.28], ["Al", 2.42], ["Al", 2.49], ["Al", 2.65]], "Voronoi_volume_A3": 14.2}, {"height_over_the_boundary's_plane_A": 0.4, "neighbours_A": [["Ni", 2.19], ["Ni", 2.22], ["Al", 2.36], ["Ni", 2.39], ["Al", 2.4]], "Voronoi_volume_A3": 14.5}], "the_guest_in_the_bulk": {"sort": "an added atom", "neighbours_A": [["Ni", 2.03], ["Al", 2.11], ["Al", 2.12], ["Ni", 2.21], ["Ni", 2.22]], "Voronoi_volume_A3": 10.3}, "host's_atoms_gained_by_each_repeat": 2, "with_the_guests": {"repeat's_area_A2": 123.0, "excess_volume_A3_per_A2": 0.81, "disturbed_atoms_per_nm2": 42.3, "thickness_of_their_layer_A": 6.1, "change_in_pairs_within_2.67_A_per_nm2": {"Al–Al": 3.3, "Al–Ni": -36.6, "Ni–Ni": 12.2}, "shortest_distances_A": {"Al–Al": {"here": 2.54, "in_the_bulk": 2.86}, "Al–Ni": {"here": 2.3, "in_the_bulk": 2.48}, "Ni–Ni": {"here": 2.38, "in_the_bulk": 2.86}}, "roomiest_hole's_distance_to_its_atoms_A": {"here": 2.52, "in_the_bulk": 1.6}}, "clean": {"repeat's_area_A2": 123.0, "excess_volume_A3_per_A2": 0.29, "disturbed_atoms_per_nm2": 44.7, "thickness_of_their_layer_A": 6.8, "change_in_pairs_within_2.67_A_per_nm2": {"Al–Al": 7.3, "Al–Ni": -33.3, "Ni–Ni": 17.1}, "shortest_distances_A": {"Al–Al": {"here": 2.61, "in_the_bulk": 2.86}, "Al–Ni": {"here": 2.27, "in_the_bulk": 2.48}, "Ni–Ni": {"here": 2.38, "in_the_bulk": 2.86}}, "roomiest_hole's_distance_to_its_atoms_A": {"here": 2.08, "in_the_bulk": 1.6}}}, "structure": {"repeat_in_the_plane_A": [[8.5913, 0.0, 0.0], [-2.8638, 14.3188, 0.0]], "lower_crystal": {"fills_the_heights_below_A": -0.143, "vectors_A": [[-2.8638, 0.0, 0.0], [0.0, -14.3188, 0.0], [0.0, -4.0093, 0.5728]], "atoms_A": [["Ni", 4.296, 12.314, 0.286], ["Al", 2.864, 14.319, 0.0]]}, "atoms_between_A": [["Al", 5.719, -0.004, -0.005], ["Al", 0.0, 0.0, 0.0], ["Al", 2.872, 0.004, 0.005], ["Ni", -1.43, 12.31, 0.17], ["Ni", 1.441, 12.296, 0.177], ["Ni", 4.297, 12.303, 0.192], ["Al", 2.877, 10.305, 0.468], ["Al", 0.021, 10.314, 0.471], ["Al", 5.71, 10.308, 0.476], ["Ni", -1.43, 8.303, 0.782], ["Ni", 1.444, 8.298, 0.782], ["Ni", 4.289, 8.263, 0.805], ["Al", 0.01, 6.302, 1.182], ["Al", 5.725, 6.295, 1.187], ["Al", 2.846, 6.286, 1.2], ["Ni", 7.167, 4.303, 1.484], ["Ni", 4.285, 4.296, 1.52], ["Ni", 1.414, 4.294, 1.526], ["Al", 5.738, 2.292, 1.842], ["Al", 2.855, 2.295, 1.843], ["Al", -0.017, 2.284, 1.852], ["Ni", 7.153, 0.274, 2.044], ["Ni", 1.439, 0.302, 2.092], ["Ni", 4.295, 0.318, 2.096], ["Al", 0.015, 12.615, 2.196], ["Al", 5.737, 12.608, 2.209], ["Al", 2.861, 12.6, 2.22], ["Ni", -1.429, 10.596, 2.399], ["Ni", 1.473, 10.578, 2.47], ["Ni", 4.277, 10.588, 2.476], ["Al", -0.02, 8.588, 2.749], ["Al", 2.87, 8.575, 2.756], ["Al", 5.769, 8.583, 2.759], ["Ni", 7.183, 6.602, 3.169], ["Ni", 4.282, 6.554, 3.2], ["Ni", 1.396, 6.563, 3.231], ["Al", 5.781, 4.575, 3.456], ["Al", -0.06, 4.548, 3.49], ["Al", 2.822, 4.569, 3.511], ["Ni", 4.317, 2.583, 3.873], ["Ni", 1.414, 2.563, 3.913], ["Ni", 7.111, 2.574, 3.995], ["Al", 0.003, 0.57, 4.1], ["Al", 5.711, 0.597, 4.125], ["Al", 2.871, 0.576, 4.154], ["Ni", 4.29, 12.902, 4.217], ["Ni", 1.445, 12.9, 4.226], ["Ni", -1.391, 12.87, 4.234], ["Al", 0.016, 10.899, 4.358], ["Al", 5.736, 10.89, 4.39], ["Al", 2.842, 10.828, 4.598], ["Ni", 4.389, 8.897, 4.619], ["Ni", 1.372, 8.87, 4.623], ["Ni", -1.385, 8.899, 4.8], ["Al", 5.73, 6.912, 5.123], ["Al", 2.847, 7.028, 5.155], ["Al", -0.036, 6.949, 5.229], ["Ni", 4.451, 4.731, 5.331], ["Ni", 1.212, 4.831, 5.426], ["Ni", 7.08, 4.915, 5.605], ["Al", 2.872, 2.852, 5.865], ["Al", 0.002, 2.687, 5.93], ["Ni", 7.154, 0.79, 6.153], ["Al", 2.908, 13.092, 6.181], ["Al", 5.788, 13.187, 6.211], ["Al", 5.673, 2.753, 6.232], ["Ni", -1.437, 11.048, 6.277], ["Ni", 1.507, 0.885, 6.29], ["Al", 0.008, 12.996, 6.301], ["Ni", 4.245, 0.735, 6.316], ["Ni", 4.466, 11.229, 6.408], ["Ni", 2.987, 9.151, 6.523], ["Al", 0.623, 9.769, 6.689], ["Al", 5.526, 9.113, 6.751], ["S", 2.871, 5.324, 6.796], ["Ni", 6.912, 7.118, 7.209], ["S", -0.112, 4.513, 7.332], ["Al", 5.289, 5.333, 7.384], ["S", 0.337, 7.716, 7.814], ["Al", 2.653, 10.934, 8.079], ["Ni", -1.26, 9.45, 8.205], ["Ni", 0.2, 11.543, 8.284], ["Ni", 4.108, 12.928, 8.293], ["Al", -2.272, 11.767, 8.345], ["Al", 8.405, 0.585, 8.358], ["S", 3.632, 8.184, 8.361], ["Al", 1.63, 13.521, 8.448], ["Ni", 5.95, 1.206, 8.462], ["Ni", -0.761, 14.045, 8.476], ["Al", 3.581, 1.819, 8.531], ["Ni", 1.279, 2.449, 8.872], ["Al", 7.383, 3.115, 8.938], ["Al", 2.724, 4.461, 9.098], ["Ni", 5.094, 3.785, 9.187], ["Ni", 0.347, 5.071, 9.439], ["Al", 6.545, 5.801, 9.546], ["Ni", 4.197, 6.336, 9.565], ["Al", 1.767, 7.166, 9.656], ["Al", 5.58, 8.574, 9.736], ["Ni", -0.675, 7.712, 9.791], ["Al", 0.612, 9.897, 10.016], ["Ni", 2.987, 9.363, 10.085], ["Al", 4.473, 11.258, 10.238], ["Ni", 2.092, 11.876, 10.252], ["Ni", -1.727, 10.603, 10.315], ["Ni", 5.928, 13.226, 10.332], ["Al", -0.283, 12.576, 10.401], ["Al", 3.572, 13.896, 10.461], ["Ni", 4.072, 0.241, 10.561], ["Al", 1.703, 0.86, 10.656], ["Ni", 7.94, 1.5, 10.677], ["Al", 5.552, 2.149, 10.857], ["Ni", 3.193, 2.828, 10.894], ["Al", 0.802, 3.463, 11.098], ["Ni", 7.016, 4.119, 11.198], ["Ni", 2.23, 5.506, 11.325], ["Al", 4.613, 4.831, 11.343], ["Al", -0.174, 6.177, 11.555], ["Ni", 5.985, 6.938, 11.6], ["Al", 3.616, 7.562, 11.716], ["Ni", 1.217, 8.256, 11.778], ["Al", -1.183, 8.895, 11.937], ["Ni", 5.002, 9.591, 11.99], ["Al", 2.578, 10.304, 12.172], ["Ni", 0.164, 10.949, 12.239], ["Al", -2.211, 11.651, 12.341], ["Ni", 4.002, 12.309, 12.391], ["Al", 1.638, 12.943, 12.445], ["Ni", -0.737, 13.609, 12.582], ["Al", 5.494, 14.259, 12.597], ["Ni", 5.985, 0.586, 12.699], ["Al", 3.612, 1.253, 12.79], ["Ni", 1.259, 1.898, 12.916], ["Al", 7.457, 2.546, 12.992], ["Ni", 5.08, 3.215, 13.087], ["Al", 2.68, 3.903, 13.168], ["Ni", 0.284, 4.548, 13.288], ["Al", 6.487, 5.246, 13.393], ["Ni", 4.09, 5.918, 13.495], ["Al", 1.702, 6.59, 13.582], ["Ni", -0.695, 7.266, 13.693], ["Al", 5.495, 7.946, 13.811], ["Ni", 3.103, 8.62, 13.898], ["Al", 0.705, 9.287, 14.011], ["Ni", -1.702, 9.973, 14.108], ["Al", 4.504, 10.646, 14.194], ["Ni", 2.094, 11.328, 14.306], ["Al", -0.271, 11.981, 14.408], ["Ni", 5.943, 12.657, 14.513], ["Al", 3.563, 13.311, 14.566], ["Ni", 1.187, 13.965, 14.655], ["Al", 1.677, 0.312, 14.754], ["Ni", 7.892, 0.962, 14.835], ["Al", 5.519, 1.623, 14.903], ["Ni", 3.144, 2.29, 14.998], ["Al", 0.756, 2.955, 15.096], ["Ni", 6.956, 3.614, 15.209], ["Al", 4.575, 4.295, 15.281], ["Ni", 2.182, 4.964, 15.382], ["Al", -0.206, 5.633, 15.49], ["Ni", 5.993, 6.297, 15.602], ["Al", 3.597, 6.987, 15.691], ["Ni", 1.202, 7.657, 15.795]], "upper_crystal": {"fills_the_heights_above_A": 15.842, "vectors_A": [[-8.5913, 0.0, 0.0], [2.8638, -14.3188, 0.0], [3.8184, 1.3364, 0.1909]], "atoms_A": [["Ni", 1.202, 7.657, 15.795], ["Al", -1.184, 8.326, 15.89]]}}, "notes_on_the_results": {"doubts": ["The host has changed its form, which the added resistance includes. With the guests taken out again, r²SCAN relaxes it to 1.07 eV a repeat above the clean form, where it has 0.783 fΩ m² against the clean form's 0.723.", "The segregation energy counts from the guest as an added atom in the bulk. ", "In r²SCAN, PBEsol and LAK: a crystal's potential in the slab strays from its bulk's by over 0.15 eV somewhere, so the slab may be too short."]}, "run_times": ["search for the boundary's low forms, on the learned potentials NEP89, PET-MAD-XS and PET-MAD, 5 runs: 7,949 to 8,102 s each on 32 vCPUs (AMD EPYC, Intel Xeon).", "anneals by molecular dynamics, and relaxations with a learned potential, and not DFT, 3 runs (310 to 322 atoms): 736 to 755 s each on one shared H100.", "r²SCAN relaxation of a form of the boundary, in our DFT code, 30 runs (310 to 322 atoms): 348 to 2,460 s each on 16 vCPUs (AMD EPYC, AMD EPYC 9755, AMD EPYC 9R45, Intel Xeon, Intel Xeon 6975P-C, Intel Xeon Platinum 8259CL).", "r²SCAN single points of the grains' perfect crystals, in our DFT code, 2 runs (2 atoms): 10 to 21 s each on one H200.", "r²SCAN relaxation of the clean boundary, in our DFT code (310 atoms): 15 s on one H200.", "relaxations of the guest in the perfect crystal's holes, on the learned potential PET-MAD (145 atoms): 128 s on 32 vCPUs (AMD EPYC).", "r²SCAN relaxation of the guest in the perfect crystal, in our DFT code (145 atoms): 11 s on one H100.", "r²SCAN single point of the perfect supercell, in our DFT code, 2 runs (144 atoms): 7 to 56 s each on one H200.", "r²SCAN single point of the guest in the perfect crystal, in our DFT code (145 atoms): 77 s on one H100.", "PBEsol relaxation of the bulk, in our DFT code (2 atoms): 6 s on 16 vCPUs (AMD EPYC).", "PBEsol single point of the guest in the perfect crystal, in our DFT code (145 atoms): 41 s on one H100.", "PBEsol single point of the perfect supercell, in our DFT code (144 atoms): 54 s on one H200.", "RPBE relaxation of the bulk, in our DFT code (2 atoms): 6 s on 16 vCPUs (AMD EPYC).", "RPBE single point of the guest in the perfect crystal, in our DFT code (145 atoms): 44 s on one H100.", "RPBE single point of the perfect supercell, in our DFT code (144 atoms): 29 s on one H200.", "r²SCAN single point of the bicrystal with its guests, in our DFT code (322 atoms): 91 s on one H100.", "PBEsol single point of the bicrystal with its guests, in our DFT code (322 atoms): 41 s on one H100.", "PBEsol single points of the grains' perfect crystals, in our DFT code (2 atoms): 18 s on one H200.", "RPBE single point of the bicrystal with its guests, in our DFT code (322 atoms): 40 s on one H100.", "RPBE single points of the grains' perfect crystals, in our DFT code (2 atoms): 11 s on one H200.", "r²SCAN single point of the bicrystal, in our DFT code (310 atoms): 71 s on one H200.", "PBEsol single point of the bicrystal, in our DFT code (310 atoms): 29 s on one H200.", "RPBE single point of the bicrystal, in our DFT code (310 atoms): 30 s on one H200.", "r²SCAN transmission in our DFT code, 2 runs (472 to 476 atoms): 336 to 685 s each on one H100.", "PBEsol transmission in our DFT code (476 atoms): 333 s on one H100.", "LAK transmission in our DFT code (476 atoms): 734 s on one H100.", "r²SCAN transmission in our DFT code (470 atoms): 350 s on one H200.", "PBEsol transmission in our DFT code (470 atoms): 267 s on one H200.", "LAK transmission in our DFT code (470 atoms): 378 s on one H200.", "r²SCAN relaxation of the boundary with its guests taken out again, in our DFT code (314 atoms): 34 s on one H100."]}